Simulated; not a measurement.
{"formula": "VZn2In", "space_group": "P4/mmm", "property": "relaxed structure and formation energy", "method": {"name": "r²SCAN", "program": "dft", "known_error": "On magnetic metals in our tests, it missed measured formation enthalpies by 0.08 eV per atom and volumes by 2% on average. Its competing phases and elements may have used any of our builds. Put on one zero, their energies agreed within 0.13 meV per atom in nine of ten, but about one magnetic run in fifty ended in another state."}, "notes": ["A learned potential took the relaxation's first steps, and DFT finished it. No distortion of lower symmetry was looked for, except any that an order of spins or orbitals brings, so the crystal may be unstable against one.", "The hull is built from a list of measured and predicted phases of these elements, in the same method. Most of those were relaxed by a learned potential and then loosely by DFT, which in a few left the potential's cell as it was.", "In our tests the cohesive energies of 22 transition metals missed by 0.4 eV per atom on average, and a compound carries its elements' errors in proportion.", "The states at the Fermi level are averaged over about 0.1 eV.", "The formation energy is relative to bcc V, hcp Zn and tetragonal In.", "Our list of phases has no other structure of this formula, so none was compared.", "r²SCAN can give a metal moments that are too large, or that the real one lacks, and can choose the wrong order."], "values": {"formation_energy_eV_per_atom": -0.022, "energy_above_hull_meV_per_atom": 80, "cohesive_energy_eV_per_atom": 2.53, "band_gap_eV": 0.0, "states_at_fermi_level_per_eV_per_atom": 0.33, "unenhanced_sommerfeld_coefficient_mJ_per_K2_per_mol_of_atoms": 0.79, "density_g_per_cm3": 7.71, "volume_Å3_per_atom": 15.96, "magnetic_order": "antiferromagnetic", "kind_of_order_is_decided_in_this_method": true, "net_moment_μB_per_formula_unit": 0.0, "dimensions_of_bonding": 3, "is_polar": false, "nearest_neighbours_Å": {"V–Zn": 2.82, "Zn–In": 2.82}, "neighbours": {"V": "8 Zn at 2.82 Å and 4 In at 2.84 Å [cuboctahedron]", "Zn": "4 V at 2.82 Å, 4 In at 2.82 Å and 4 Zn at 2.84 Å [cuboctahedron]", "In": "8 Zn at 2.82 Å and 4 V at 2.84 Å [cuboctahedron]"}, "shortest_distances_of_other_pairs_Å": {"V–V": 3.95, "In–In": 3.95}, "lowest_mixture_of_other_formulas": [{"formula": "VZn3", "space_group": "Pm-3m", "share_of_atoms": 0.647, "formation_energy_eV_per_atom": -0.106, "structure_is_from": "the Materials Project"}, {"formula": "V2In5", "space_group": "P4/mbm", "share_of_atoms": 0.309, "formation_energy_eV_per_atom": -0.106, "structure_is_by_analogy": true}, {"formula": "ZnIn2", "space_group": "Fm-3m", "share_of_atoms": 0.044, "formation_energy_eV_per_atom": -0.011, "structure_is_from": "Alexandria"}], "energy_above_that_mixture_meV_per_atom": 80}, "structure": {"cell": {"a": 4.02, "c": 3.95}, "sites": [["V", "1a", 0, 0, 0], ["Zn", "2e", 0, 0.5, 0.5], ["In", "1c", 0.5, 0.5, 0]], "relaxed_in": "r²SCAN", "before_relaxation": {"source": "a calculated one from the Alexandria database", "space_group": "P4/mmm", "cell": {"a": 3.991, "c": 4.014}, "sites": [["V", "1a", 0, 0, 0], ["Zn", "2e", 0, 0.5, 0.5], ["In", "1c", 0.5, 0.5, 0]]}}, "run_times": {"relaxation_and_ground_state": ["The learned potential PET-OMat, first guess at the structure, which DFT may not use (4 atoms): 9 s on 4 vCPUs (AMD EPYC).", "r²SCAN single point, 22 runs: from 5 s (4 atoms, 490 k-points, light settings) to 20 s (8 atoms, 648 k-points, spin-polarised) on 4 vCPUs, summing to 3.6 min.", "r²SCAN single point (16 atoms, 160 k-points, spin-polarised, light settings): 10 s on 16 vCPUs (AMD EPYC).", "r²SCAN relaxation, 3 runs (4 atoms, 588 k-points, spin-polarised, 5 steps): 16 to 21 s each on 4 vCPUs, summing to 54 s.", "r²SCAN relaxation, 4 runs (spin-polarised): from 10 s (8 atoms, 300 k-points, 6 steps) to 13 s (4 atoms, 3,380 k-points, 4 steps) on 16 vCPUs (AMD EPYC), summing to 47 s.", "r²SCAN single point with band energies (8 atoms, 648 k-points, bands at 165 k-points, spin-polarised): 10 s on 16 vCPUs (AMD EPYC).", "Together these used 37 vCPU-minutes."]}}